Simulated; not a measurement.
{"material": "amorphous B₀.₉Al₀.₁O₁.₅ on GaN", "family": "amorphous insulators on GaN and silicon carbide", "design": {"channel": "GaN", "host": "B", "guest": "Al", "share": 0.1, "nitrogen": 0}, "what": "one periodic stack of amorphous B₀.₉Al₀.₁O₁.₅ and GaN(0001), with two interfaces", "formula": "Al5Ga120B49H18N120O90", "method": "Quenched from the melt with the learned potential PET-MAD, and partly relaxed in r²SCAN with the channel's inner planes held. The barriers use this stack's line-up, HSE06 edges for the channel, and dielectric-dependent PBE0 edges for the vibrating glass. The channel is two mirrored halves, whose backs are capped with hydrogen and face each other across a gap.", "check_against_measurements": {"summary": "Barriers for holes were compared with 18 photoemission values from three groups, mostly of simple oxides on GaN. A change of insulator within one group's values was 0.63 eV off, against 1.03 eV for predicting no change, but among the metal oxides alone it was hardly better than predicting no change. Barriers for electrons failed the same check (1.6 eV off, no better than no change), and oxynitrides, the interface's own dipole and the other properties are unchecked.", "properties": {"barrier for holes": {"bar": "missed, with an error in a change of 0.63 eV, where 0.5 was allowed and predicting no change gives 1.03", "least_change_taken_as_resolved": "0.65 eV"}}, "failed": {"barrier for electrons": "an error in a change of 1.63 eV, against a bar of 0.50 and 1.60 for predicting no change"}}, "known_limit": "Against 12 measured cases on GaN and SiC, ten of this method's conduction edges were within about 0.8 eV, as often high as low. MgO's was about 3 eV too low, and that of an oxide of Al and Ti 1.5 eV too high. So a change in the barrier for electrons between insulators was no better than predicting none.", "caveats": ["By our own rule, a cell is partly crystallised if its cations' strongest Bragg peak is over half a perfect crystal's. Glassy ones have 0.15 to 0.4 of it, and some lie between.", "The hybrid's gaps of these glasses can miss those of real films by about 2 eV either way. Silica's is 9.9 eV against a measured 8.9 (Afanas'ev and Stesmans, 2000), and MgO's barriers on GaN are 2.3 eV for holes and 0.1 for electrons, against a measured 1.2 and 2.8 (Supardan and colleagues, 2019)."], "quench_ps": 14.1, "partly_crystallised": false, "strongest_bragg_peak_of_the_cations": 0.14, "barriers_ev": {"electrons": 3.911, "holes": 2.967}, "r2scan_gap_at_one_k_point_ev": 1.435, "largest_force_left_ev_angstrom": 0.066, "structure_from_learned_potential": {"lattice_angstrom": [[9.567, 5.524, 0.0], [-9.567, 5.524, 0.0], [0.0, 0.0, 48.684]], "sites_fractional": [["Ga", 0.0108, 0.4974, 0.5756], ["Ga", 0.1626, 0.8311, 0.5754], ["Ga", 0.0029, 0.0052, 0.574], ["Ga", 0.1597, 0.3313, 0.5772], ["Ga", 0.3333, 0.6664, 0.5792], ["Ga", 0.3347, 0.1685, 0.5743], ["Ga", 0.5019, 0.4993, 0.5776], ["Ga", 0.6638, 0.8336, 0.5762], ["Ga", 0.4936, 0.0004, 0.5754], ["Ga", 0.671, 0.3342, 0.5776], ["Ga", 0.8381, 0.6719, 0.5763], ["Ga", 0.83, 0.1672, 0.5747], ["N", 0.1714, 0.6685, 0.5627], ["N", 0.3287, 0.9971, 0.5625], ["N", 0.171, 0.1731, 0.5622], ["N", 0.3324, 0.498, 0.5653], ["N", 0.4976, 0.8359, 0.5631], ["N", 0.5062, 0.3358, 0.5632], ["N", 0.6687, 0.6668, 0.5639], ["N", 0.8307, 0.9996, 0.563], ["N", 0.6606, 0.1642, 0.5626], ["N", 0.8409, 0.5034, 0.5651], ["N", 0.9992, 0.8363, 0.5621], ["N", 0.9972, 0.3275, 0.5611], ["Ga", 0.1683, 0.667, 0.5232], ["Ga", 0.3328, 0.9992, 0.5226], ["Ga", 0.1675, 0.1684, 0.5226], ["Ga", 0.333, 0.4999, 0.5243], ["Ga", 0.4991, 0.8334, 0.5233], ["Ga", 0.5015, 0.3342, 0.5233], ["Ga", 0.6668, 0.6666, 0.5235], ["Ga", 0.8324, 0.9998, 0.523], ["Ga", 0.6656, 0.1663, 0.5229], ["Ga", 0.8346, 0.5002, 0.5238], ["Ga", 1.0, 0.8336, 0.5225], ["Ga", 0.0001, 0.3325, 0.5222], ["N", 0.0, 0.5, 0.5098], ["N", 0.1667, 0.8333, 0.5098], ["N", 0.0, 0.0, 0.5098], ["N", 0.1667, 0.3333, 0.5098], ["N", 0.3333, 0.6667, 0.5098], ["N", 0.3333, 0.1667, 0.5098], ["N", 0.5, 0.5, 0.5098], ["N", 0.6667, 0.8333, 0.5098], ["N", 0.5, 0.0, 0.5098], ["N", 0.6667, 0.3333, 0.5098], ["N", 0.8333, 0.6667, 0.5098], ["N", 0.8333, 0.1667, 0.5098], ["Ga", 0.0, 0.5, 0.4696], ["Ga", 0.1667, 0.8333, 0.4696], ["Ga", 0.0, 0.0, 0.4696], ["Ga", 0.1667, 0.3333, 0.4696], ["Ga", 0.3333, 0.6667, 0.4696], ["Ga", 0.3333, 0.1667, 0.4696], ["Ga", 0.5, 0.5, 0.4696], ["Ga", 0.6667, 0.8333, 0.4696], ["Ga", 0.5, 0.0, 0.4696], ["Ga", 0.6667, 0.3333, 0.4696], ["Ga", 0.8333, 0.6667, 0.4696], ["Ga", 0.8333, 0.1667, 0.4696], ["N", 0.1667, 0.6667, 0.4565], ["N", 0.3333, 1.0, 0.4565], ["N", 0.1667, 0.1667, 0.4565], ["N", 0.3333, 0.5, 0.4565], ["N", 0.5, 0.8333, 0.4565], ["N", 0.5, 0.3333, 0.4565], ["N", 0.6667, 0.6667, 0.4565], ["N", 0.8333, 1.0, 0.4565], ["N", 0.6667, 0.1667, 0.4565], ["N", 0.8333, 0.5, 0.4565], ["N", 0.0, 0.8333, 0.4565], ["N", 1.0, 0.3333, 0.4565], ["Ga", 0.1667, 0.6667, 0.4163], ["Ga", 0.3333, 1.0, 0.4163], ["Ga", 0.1667, 0.1667, 0.4163], ["Ga", 0.3333, 0.5, 0.4163], ["Ga", 0.5, 0.8333, 0.4163], ["Ga", 0.5, 0.3333, 0.4163], ["Ga", 0.6667, 0.6667, 0.4163], ["Ga", 0.8333, 1.0, 0.4163], ["Ga", 0.6667, 0.1667, 0.4163], ["Ga", 0.8333, 0.5, 0.4163], ["Ga", 0.0, 0.8333, 0.4163], ["Ga", 1.0, 0.3333, 0.4163], ["N", 0.0, 0.5, 0.4031], ["N", 0.1667, 0.8333, 0.4031], ["N", 0.0, 0.0, 0.4031], ["N", 0.1667, 0.3333, 0.4031], ["N", 0.3333, 0.6667, 0.4031], ["N", 0.3333, 0.1667, 0.4031], ["N", 0.5, 0.5, 0.4031], ["N", 0.6667, 0.8333, 0.4031], ["N", 0.5, 0.0, 0.4031], ["N", 0.6667, 0.3333, 0.4031], ["N", 0.8333, 0.6667, 0.4031], ["N", 0.8333, 0.1667, 0.4031], ["Ga", 0.0, 0.5, 0.3629], ["Ga", 0.1667, 0.8333, 0.3629], ["Ga", 0.0, 0.0, 0.3629], ["Ga", 0.1667, 0.3333, 0.3629], ["Ga", 0.3333, 0.6667, 0.3629], ["Ga", 0.3333, 0.1667, 0.3629], ["Ga", 0.5, 0.5, 0.3629], ["Ga", 0.6667, 0.8333, 0.3629], ["Ga", 0.5, 0.0, 0.3629], ["Ga", 0.6667, 0.3333, 0.3629], ["Ga", 0.8333, 0.6667, 0.3629], ["Ga", 0.8333, 0.1667, 0.3629], ["N", 0.1667, 0.6667, 0.3498], ["N", 0.3333, 1.0, 0.3498], ["N", 0.1667, 0.1667, 0.3498], ["N", 0.3333, 0.5, 0.3498], ["N", 0.5, 0.8333, 0.3498], ["N", 0.5, 0.3333, 0.3498], ["N", 0.6667, 0.6667, 0.3498], ["N", 0.8333, 1.0, 0.3498], ["N", 0.6667, 0.1667, 0.3498], ["N", 0.8333, 0.5, 0.3498], ["N", 0.0, 0.8333, 0.3498], ["N", 1.0, 0.3333, 0.3498], ["H", 0.3333, 1.0, 0.3288], ["H", 0.1667, 0.1667, 0.3288], ["H", 0.3333, 0.5, 0.3288], ["H", 0.5, 0.8333, 0.3288], ["H", 0.6667, 0.6667, 0.3288], ["H", 0.6667, 0.1667, 0.3288], ["H", 0.8333, 0.5, 0.3288], ["H", 0.0, 0.8333, 0.3288], ["H", 1.0, 0.3333, 0.3288], ["Ga", 0.0016, 0.5091, 0.0021], ["Ga", 0.1718, 0.8435, 0.0026], ["Ga", 0.9971, 0.0148, 0.0013], ["Ga", 0.1488, 0.3126, 0.9975], ["Ga", 0.3298, 0.6684, 0.0001], ["Ga", 0.3348, 0.1655, 0.0018], ["Ga", 0.4969, 0.4972, 0.0054], ["Ga", 0.6639, 0.8323, 0.0008], ["Ga", 0.4979, 0.9974, 0.9994], ["Ga", 0.6719, 0.3364, 0.9981], ["Ga", 0.8387, 0.6737, 0.9994], ["Ga", 0.8494, 0.163, 0.0], ["N", 0.1677, 0.6735, 0.0146], ["N", 0.339, 0.0043, 0.0151], ["N", 0.1735, 0.1689, 0.0149], ["N", 0.3251, 0.4929, 0.0107], ["N", 0.4968, 0.83, 0.0131], ["N", 0.5039, 0.3334, 0.0129], ["N", 0.6656, 0.6642, 0.0124], ["N", 0.824, 0.9919, 0.016], ["N", 0.6737, 0.1664, 0.0097], ["N", 0.8333, 0.5036, 0.0132], ["N", 0.0032, 0.8455, 0.0132], ["N", 0.0019, 0.3433, 0.0133], ["Ga", 0.1668, 0.6675, 0.0541], ["Ga", 0.3342, 0.0003, 0.0542], ["Ga", 0.1674, 0.167, 0.0539], ["Ga", 0.33, 0.4983, 0.0529], ["Ga", 0.4998, 0.8333, 0.0532], ["Ga", 0.5007, 0.3319, 0.0537], ["Ga", 0.6683, 0.668, 0.0536], ["Ga", 0.8325, 0.9993, 0.0546], ["Ga", 0.668, 0.1665, 0.0519], ["Ga", 0.8332, 0.5003, 0.0532], ["Ga", 0.0006, 0.8357, 0.0532], ["Ga", 0.0005, 0.3345, 0.0533], ["N", 0.0, 0.5, 0.0665], ["N", 0.1667, 0.8333, 0.0665], ["N", 0.0, 0.0, 0.0665], ["N", 0.1667, 0.3333, 0.0665], ["N", 0.3333, 0.6667, 0.0665], ["N", 0.3333, 0.1667, 0.0665], ["N", 0.5, 0.5, 0.0665], ["N", 0.6667, 0.8333, 0.0665], ["N", 0.5, 0.0, 0.0665], ["N", 0.6667, 0.3333, 0.0665], ["N", 0.8333, 0.6667, 0.0665], ["N", 0.8333, 0.1667, 0.0665], ["Ga", 0.0, 0.5, 0.1067], ["Ga", 0.1667, 0.8333, 0.1067], ["Ga", 0.0, 0.0, 0.1067], ["Ga", 0.1667, 0.3333, 0.1067], ["Ga", 0.3333, 0.6667, 0.1067], ["Ga", 0.3333, 0.1667, 0.1067], ["Ga", 0.5, 0.5, 0.1067], ["Ga", 0.6667, 0.8333, 0.1067], ["Ga", 0.5, 0.0, 0.1067], ["Ga", 0.6667, 0.3333, 0.1067], ["Ga", 0.8333, 0.6667, 0.1067], ["Ga", 0.8333, 0.1667, 0.1067], ["N", 0.1667, 0.6667, 0.1198], ["N", 0.3333, 1.0, 0.1198], ["N", 0.1667, 0.1667, 0.1198], ["N", 0.3333, 0.5, 0.1198], ["N", 0.5, 0.8333, 0.1198], ["N", 0.5, 0.3333, 0.1198], ["N", 0.6667, 0.6667, 0.1198], ["N", 0.8333, 1.0, 0.1198], ["N", 0.6667, 0.1667, 0.1198], ["N", 0.8333, 0.5, 0.1198], ["N", 0.0, 0.8333, 0.1198], ["N", 1.0, 0.3333, 0.1198], ["Ga", 0.1667, 0.6667, 0.16], ["Ga", 0.3333, 1.0, 0.16], ["Ga", 0.1667, 0.1667, 0.16], ["Ga", 0.3333, 0.5, 0.16], ["Ga", 0.5, 0.8333, 0.16], ["Ga", 0.5, 0.3333, 0.16], ["Ga", 0.6667, 0.6667, 0.16], ["Ga", 0.8333, 1.0, 0.16], ["Ga", 0.6667, 0.1667, 0.16], ["Ga", 0.8333, 0.5, 0.16], ["Ga", 0.0, 0.8333, 0.16], ["Ga", 1.0, 0.3333, 0.16], ["N", 0.0, 0.5, 0.1732], ["N", 0.1667, 0.8333, 0.1732], ["N", 0.0, 0.0, 0.1732], ["N", 0.1667, 0.3333, 0.1732], ["N", 0.3333, 0.6667, 0.1732], ["N", 0.3333, 0.1667, 0.1732], ["N", 0.5, 0.5, 0.1732], ["N", 0.6667, 0.8333, 0.1732], ["N", 0.5, 0.0, 0.1732], ["N", 0.6667, 0.3333, 0.1732], ["N", 0.8333, 0.6667, 0.1732], ["N", 0.8333, 0.1667, 0.1732], ["Ga", 0.0, 0.5, 0.2134], ["Ga", 0.1667, 0.8333, 0.2134], ["Ga", 0.0, 0.0, 0.2134], ["Ga", 0.1667, 0.3333, 0.2134], ["Ga", 0.3333, 0.6667, 0.2134], ["Ga", 0.3333, 0.1667, 0.2134], ["Ga", 0.5, 0.5, 0.2134], ["Ga", 0.6667, 0.8333, 0.2134], ["Ga", 0.5, 0.0, 0.2134], ["Ga", 0.6667, 0.3333, 0.2134], ["Ga", 0.8333, 0.6667, 0.2134], ["Ga", 0.8333, 0.1667, 0.2134], ["N", 0.1667, 0.6667, 0.2265], ["N", 0.3333, 1.0, 0.2265], ["N", 0.1667, 0.1667, 0.2265], ["N", 0.3333, 0.5, 0.2265], ["N", 0.5, 0.8333, 0.2265], ["N", 0.5, 0.3333, 0.2265], ["N", 0.6667, 0.6667, 0.2265], ["N", 0.8333, 1.0, 0.2265], ["N", 0.6667, 0.1667, 0.2265], ["N", 0.8333, 0.5, 0.2265], ["N", 0.0, 0.8333, 0.2265], ["N", 1.0, 0.3333, 0.2265], ["H", 0.3333, 1.0, 0.2475], ["H", 0.1667, 0.1667, 0.2475], ["H", 0.3333, 0.5, 0.2475], ["H", 0.5, 0.8333, 0.2475], ["H", 0.6667, 0.6667, 0.2475], ["H", 0.6667, 0.1667, 0.2475], ["H", 0.8333, 0.5, 0.2475], ["H", 0.0, 0.8333, 0.2475], ["H", 1.0, 0.3333, 0.2475], ["O", 0.3376, 0.491, 0.9176], ["O", 0.3156, 0.1325, 0.9649], ["B", 0.485, 0.7881, 0.8385], ["O", 0.3377, 0.1535, 0.6111], ["O", 0.1783, 0.6796, 0.7414], ["O", 0.2764, 0.9663, 0.8195], ["Al", 0.6243, 0.0122, 0.7795], ["O", 0.2382, 0.7147, 0.895], ["O", 0.4387, 0.697, 0.8167], ["Al", 0.0279, 0.7011, 0.95], ["O", 0.7628, 0.8383, 0.8709], ["O", 0.9832, 0.1027, 0.6534], ["B", 0.5724, 0.4948, 0.6383], ["O", 0.3864, 0.7787, 0.8565], ["O", 0.671, 0.3705, 0.9619], ["O", 0.6432, 0.6745, 0.81], ["O", 0.6347, 0.3371, 0.7824], ["B", 0.3661, 0.385, 0.7998], ["O", 0.184, 0.9536, 0.8868], ["O", 0.104, 0.4859, 0.6066], ["O", 0.691, 0.3171, 0.6147], ["B", 0.3356, 0.9217, 0.7996], ["O", 0.321, 0.9703, 0.9245], ["O", 0.0127, 0.6931, 0.8582], ["B", 0.6486, 0.803, 0.7455], ["B", 0.8531, 0.6212, 0.9108], ["O", 0.017, 0.0316, 0.6105], ["B", 0.5294, 0.5444, 0.7323], ["O", 0.0006, 0.6451, 0.6485], ["B", 0.2485, 0.215, 0.701], ["O", 0.2519, 0.1427, 0.9186], ["O", 0.421, 0.5146, 0.7902], ["O", 0.7825, 0.2185, 0.8395], ["B", 0.2533, 0.4071, 0.9375], ["O", 0.7974, 0.4934, 0.9221], ["B", 0.9181, 0.9707, 0.6646], ["B", 0.0735, 0.3872, 0.6264], ["O", 0.1308, 0.7976, 0.612], ["B", 0.0439, 0.2197, 0.7259], ["B", 0.7244, 0.149, 0.863], ["O", 0.5066, 0.4263, 0.727], ["O", 0.2909, 0.1492, 0.7193], ["B", 0.1044, 0.2967, 0.8073], ["O", 0.5086, 0.4789, 0.6142], ["O", 0.3832, 0.8997, 0.7438], ["O", 0.8086, 0.63, 0.8335], ["O", 0.9182, 0.3713, 0.7747], ["O", 0.1576, 0.0856, 0.8307], ["B", 0.949, 0.7237, 0.8381], ["B", 0.284, 0.1943, 0.9446], ["B", 0.849, 0.186, 0.8191], ["B", 0.4968, 0.2741, 0.7785], ["O", 0.0378, 0.395, 0.6519], ["O", 0.9932, 0.2383, 0.8237], ["O", 0.5601, 0.9814, 0.7121], ["O", 0.4185, 0.1786, 0.7591], ["O", 0.6227, 0.8809, 0.8413], ["B", 0.5155, 0.8001, 0.6242], ["B", 0.4136, 0.1765, 0.731], ["O", 0.3681, 0.2641, 0.8524], ["O", 0.2919, 0.6461, 0.963], ["O", 0.1002, 0.2766, 0.6171], ["B", 0.6686, 0.7968, 0.9409], ["O", 0.6038, 0.267, 0.9181], ["O", 0.8866, 0.7002, 0.9641], ["B", 0.3563, 0.7346, 0.8833], ["B", 0.558, 0.0182, 0.639], ["O", 0.6831, 0.6217, 0.6473], ["O", 0.1498, 0.2485, 0.7086], ["O", 0.1876, 0.845, 0.9634], ["O", 0.8781, 0.7018, 0.6157], ["B", 0.8709, 0.9682, 0.7185], ["O", 0.6995, 0.8665, 0.9647], ["O", 0.2413, 0.3229, 0.8187], ["O", 0.4679, 0.0293, 0.6173], ["O", 0.7608, 0.0542, 0.8735], ["O", 0.0304, 0.3269, 0.737], ["O", 0.526, 0.3904, 0.6574], ["B", 0.8087, 0.4252, 0.7067], ["B", 0.2521, 0.0227, 0.9094], ["B", 0.0303, 0.1329, 0.6269], ["B", 0.4285, 0.8751, 0.7189], ["O", 0.9417, 0.0874, 0.7338], ["O", 0.0013, 0.7033, 0.9143], ["B", 0.416, 0.261, 0.662], ["O", 0.7587, 0.8539, 0.9193], ["B", 0.6777, 0.5997, 0.8278], ["O", 0.275, 0.3128, 0.952], ["B", 0.8049, 0.7254, 0.6382], ["O", 0.5281, 0.8897, 0.6462], ["O", 0.4562, 0.7167, 0.8975], ["O", 0.2412, 0.8137, 0.7829], ["O", 0.7655, 0.8497, 0.7302], ["O", 0.5444, 0.6626, 0.74], ["B", 0.2082, 0.6702, 0.7137], ["O", 0.7816, 0.4252, 0.7318], ["O", 0.0205, 0.8461, 0.8234], ["O", 0.8774, 0.8511, 0.6502], ["O", 0.346, 0.7581, 0.7046], ["O", 0.7799, 0.1069, 0.7977], ["B", 0.4064, 0.1107, 0.627], ["O", 0.6689, 0.1404, 0.6466], ["B", 0.7157, 0.9262, 0.8627], ["O", 0.5829, 0.3583, 0.8757], ["O", 0.4104, 0.294, 0.7971], ["O", 0.5578, 0.4867, 0.8395], ["B", 0.5066, 0.37, 0.8553], ["O", 0.4758, 0.981, 0.7981], ["B", 0.0162, 0.3471, 0.7642], ["O", 0.1404, 0.4183, 0.9468], ["B", 0.7341, 0.2282, 0.6238], ["O", 0.387, 0.7062, 0.6151], ["Al", 0.1247, 0.7736, 0.885], ["O", 0.5194, 0.1707, 0.7167], ["O", 0.6157, 0.8663, 0.7648], ["B", 0.4465, 0.6276, 0.9178], ["O", 0.831, 0.2053, 0.6112], ["O", 0.4437, 0.9652, 0.9639], ["Al", 0.7554, 0.3247, 0.7616], ["B", 0.5054, 0.6346, 0.8054], ["O", 0.6629, 0.1406, 0.7505], ["O", 0.7824, 0.6736, 0.8976], ["B", 0.1517, 0.9595, 0.8245], ["O", 0.837, 0.4234, 0.682], ["B", 0.0143, 0.7173, 0.6259], ["O", 0.0422, 0.5529, 0.9624], ["B", 0.3255, 0.939, 0.9512], ["O", 0.4189, 0.1413, 0.6544], ["O", 0.1091, 0.5844, 0.6971], ["B", 0.2599, 0.2159, 0.8349], ["B", 0.6061, 0.2649, 0.8898], ["Al", 0.0119, 0.5203, 0.6677], ["O", 0.6408, 0.8275, 0.6132], ["B", 0.7708, 0.7917, 0.8962], ["B", 0.265, 0.7947, 0.7564], ["O", 0.9054, 0.9609, 0.6924], ["O", 0.3029, 0.2514, 0.6755], ["O", 0.5464, 0.6668, 0.9378], ["O", 0.6316, 0.17, 0.8776], ["B", 0.5822, 0.0994, 0.7263], ["B", 0.1631, 0.5451, 0.9561], ["O", 0.9931, 0.1564, 0.9778], ["O", 0.1158, 0.3406, 0.7814], ["B", 0.6879, 0.3771, 0.9345]]}, "structure_after_r2scan": {"lattice_angstrom": [[9.567, 5.524, 0.0], [-9.567, 5.524, 0.0], [0.0, 0.0, 48.684]], "sites_fractional": [["Ga", 0.011, 0.4954, 0.5755], ["Ga", 0.1624, 0.8302, 0.5754], ["Ga", 0.0021, 0.0045, 0.5743], ["Ga", 0.159, 0.3327, 0.5774], ["Ga", 0.3338, 0.6655, 0.5789], ["Ga", 0.3338, 0.1679, 0.5745], ["Ga", 0.5008, 0.4978, 0.5775], ["Ga", 0.6633, 0.8331, 0.5763], ["Ga", 0.4929, 0.9997, 0.5751], ["Ga", 0.6705, 0.3332, 0.5775], ["Ga", 0.8381, 0.671, 0.5764], ["Ga", 0.8291, 0.1662, 0.5745], ["N", 0.1708, 0.6672, 0.5629], ["N", 0.3278, 0.9964, 0.5624], ["N", 0.17, 0.1729, 0.5626], ["N", 0.3326, 0.4976, 0.5649], ["N", 0.4975, 0.8355, 0.563], ["N", 0.5055, 0.3346, 0.5632], ["N", 0.6686, 0.6661, 0.5642], ["N", 0.8303, 0.999, 0.563], ["N", 0.6601, 0.1637, 0.5625], ["N", 0.8411, 0.5027, 0.5653], ["N", 0.9989, 0.8356, 0.5623], ["N", 0.996, 0.326, 0.5607], ["Ga", 0.1683, 0.6669, 0.5233], ["Ga", 0.3327, 0.9991, 0.5226], ["Ga", 0.1674, 0.1686, 0.5229], ["Ga", 0.3329, 0.4996, 0.5242], ["Ga", 0.4992, 0.8335, 0.5233], ["Ga", 0.5014, 0.3341, 0.5234], ["Ga", 0.6669, 0.6665, 0.5236], ["Ga", 0.8324, 0.9998, 0.5231], ["Ga", 0.6655, 0.1662, 0.5228], ["Ga", 0.8347, 0.5003, 0.5239], ["Ga", 0.9999, 0.8335, 0.5227], ["Ga", 0.0001, 0.3323, 0.522], ["N", 0.0, 0.5, 0.5098], ["N", 0.1667, 0.8333, 0.5098], ["N", 0.0, 0.0, 0.5098], ["N", 0.1667, 0.3333, 0.5098], ["N", 0.3333, 0.6667, 0.5098], ["N", 0.3333, 0.1667, 0.5098], ["N", 0.5, 0.5, 0.5098], ["N", 0.6667, 0.8333, 0.5098], ["N", 0.5, 0.0, 0.5098], ["N", 0.6667, 0.3333, 0.5098], ["N", 0.8333, 0.6667, 0.5098], ["N", 0.8333, 0.1667, 0.5098], ["Ga", 0.0, 0.5, 0.4696], ["Ga", 0.1667, 0.8333, 0.4696], ["Ga", 0.0, 0.0, 0.4696], ["Ga", 0.1667, 0.3333, 0.4696], ["Ga", 0.3333, 0.6667, 0.4696], ["Ga", 0.3333, 0.1667, 0.4696], ["Ga", 0.5, 0.5, 0.4696], ["Ga", 0.6667, 0.8333, 0.4696], ["Ga", 0.5, 0.0, 0.4696], ["Ga", 0.6667, 0.3333, 0.4696], ["Ga", 0.8333, 0.6667, 0.4696], ["Ga", 0.8333, 0.1667, 0.4696], ["N", 0.1667, 0.6667, 0.4565], ["N", 0.3333, 1.0, 0.4565], ["N", 0.1667, 0.1667, 0.4565], ["N", 0.3333, 0.5, 0.4565], ["N", 0.5, 0.8333, 0.4565], ["N", 0.5, 0.3333, 0.4565], ["N", 0.6667, 0.6667, 0.4565], ["N", 0.8333, 1.0, 0.4565], ["N", 0.6667, 0.1667, 0.4565], ["N", 0.8333, 0.5, 0.4565], ["N", 0.0, 0.8333, 0.4565], ["N", 1.0, 0.3333, 0.4565], ["Ga", 0.1667, 0.6667, 0.4163], ["Ga", 0.3333, 1.0, 0.4163], ["Ga", 0.1667, 0.1667, 0.4163], ["Ga", 0.3333, 0.5, 0.4163], ["Ga", 0.5, 0.8333, 0.4163], ["Ga", 0.5, 0.3333, 0.4163], ["Ga", 0.6667, 0.6667, 0.4163], ["Ga", 0.8333, 1.0, 0.4163], ["Ga", 0.6667, 0.1667, 0.4163], ["Ga", 0.8333, 0.5, 0.4163], ["Ga", 0.0, 0.8333, 0.4163], ["Ga", 1.0, 0.3333, 0.4163], ["N", 0.0, 0.5, 0.4031], ["N", 0.1667, 0.8333, 0.4031], ["N", 0.0, 0.0, 0.4031], ["N", 0.1667, 0.3333, 0.4031], ["N", 0.3333, 0.6667, 0.4031], ["N", 0.3333, 0.1667, 0.4031], ["N", 0.5, 0.5, 0.4031], ["N", 0.6667, 0.8333, 0.4031], ["N", 0.5, 0.0, 0.4031], ["N", 0.6667, 0.3333, 0.4031], ["N", 0.8333, 0.6667, 0.4031], ["N", 0.8333, 0.1667, 0.4031], ["Ga", 0.0, 0.5, 0.3629], ["Ga", 0.1667, 0.8333, 0.3629], ["Ga", 0.0, 0.0, 0.3629], ["Ga", 0.1667, 0.3333, 0.3629], ["Ga", 0.3333, 0.6667, 0.3629], ["Ga", 0.3333, 0.1667, 0.3629], ["Ga", 0.5, 0.5, 0.3629], ["Ga", 0.6667, 0.8333, 0.3629], ["Ga", 0.5, 0.0, 0.3629], ["Ga", 0.6667, 0.3333, 0.3629], ["Ga", 0.8333, 0.6667, 0.3629], ["Ga", 0.8333, 0.1667, 0.3629], ["N", 0.1667, 0.6667, 0.3498], ["N", 0.3333, 1.0, 0.3498], ["N", 0.1667, 0.1667, 0.3498], ["N", 0.3333, 0.5, 0.3498], ["N", 0.5, 0.8333, 0.3498], ["N", 0.5, 0.3333, 0.3498], ["N", 0.6667, 0.6667, 0.3498], ["N", 0.8333, 1.0, 0.3498], ["N", 0.6667, 0.1667, 0.3498], ["N", 0.8333, 0.5, 0.3498], ["N", 0.0, 0.8333, 0.3498], ["N", 1.0, 0.3333, 0.3498], ["H", 0.3333, 1.0, 0.3288], ["H", 0.1667, 0.1667, 0.3288], ["H", 0.3333, 0.5, 0.3288], ["H", 0.5, 0.8333, 0.3288], ["H", 0.6667, 0.6667, 0.3288], ["H", 0.6667, 0.1667, 0.3288], ["H", 0.8333, 0.5, 0.3288], ["H", 0.0, 0.8333, 0.3288], ["H", 1.0, 0.3333, 0.3288], ["Ga", 0.0004, 0.5061, 0.0025], ["Ga", 0.1711, 0.8421, 0.002], ["Ga", 0.9955, 0.0142, 0.0006], ["Ga", 0.1449, 0.3127, 0.9962], ["Ga", 0.3325, 0.6697, 0.0005], ["Ga", 0.3331, 0.1633, 0.0008], ["Ga", 0.4962, 0.4963, 0.0052], ["Ga", 0.665, 0.8313, 0.0008], ["Ga", 0.4971, 0.9969, 0.9991], ["Ga", 0.67, 0.3346, 0.9978], ["Ga", 0.8383, 0.6723, 0.9993], ["Ga", 0.8471, 0.1607, 0.9997], ["N", 0.1671, 0.6721, 0.0145], ["N", 0.3377, 0.0026, 0.015], ["N", 0.173, 0.1698, 0.014], ["N", 0.3256, 0.4937, 0.011], ["N", 0.4988, 0.8311, 0.0131], ["N", 0.502, 0.3314, 0.0126], ["N", 0.6659, 0.6628, 0.0126], ["N", 0.8239, 0.9913, 0.0162], ["N", 0.6726, 0.1654, 0.0097], ["N", 0.8319, 0.5012, 0.013], ["N", 0.0028, 0.8451, 0.0127], ["N", 0.9999, 0.3404, 0.0134], ["Ga", 0.1668, 0.6677, 0.054], ["Ga", 0.334, 0.0003, 0.054], ["Ga", 0.1675, 0.1674, 0.0534], ["Ga", 0.3299, 0.4982, 0.0527], ["Ga", 0.5002, 0.8336, 0.0532], ["Ga", 0.5002, 0.3314, 0.0535], ["Ga", 0.6682, 0.6678, 0.0535], ["Ga", 0.8326, 0.9993, 0.0547], ["Ga", 0.668, 0.1661, 0.0517], ["Ga", 0.8327, 0.4998, 0.0532], ["Ga", 0.0006, 0.836, 0.0529], ["Ga", 0.0004, 0.334, 0.0533], ["N", 0.0, 0.5, 0.0665], ["N", 0.1667, 0.8333, 0.0665], ["N", 0.0, 0.0, 0.0665], ["N", 0.1667, 0.3333, 0.0665], ["N", 0.3333, 0.6667, 0.0665], ["N", 0.3333, 0.1667, 0.0665], ["N", 0.5, 0.5, 0.0665], ["N", 0.6667, 0.8333, 0.0665], ["N", 0.5, 0.0, 0.0665], ["N", 0.6667, 0.3333, 0.0665], ["N", 0.8333, 0.6667, 0.0665], ["N", 0.8333, 0.1667, 0.0665], ["Ga", 0.0, 0.5, 0.1067], ["Ga", 0.1667, 0.8333, 0.1067], ["Ga", 0.0, 0.0, 0.1067], ["Ga", 0.1667, 0.3333, 0.1067], ["Ga", 0.3333, 0.6667, 0.1067], ["Ga", 0.3333, 0.1667, 0.1067], ["Ga", 0.5, 0.5, 0.1067], ["Ga", 0.6667, 0.8333, 0.1067], ["Ga", 0.5, 0.0, 0.1067], ["Ga", 0.6667, 0.3333, 0.1067], ["Ga", 0.8333, 0.6667, 0.1067], ["Ga", 0.8333, 0.1667, 0.1067], ["N", 0.1667, 0.6667, 0.1198], ["N", 0.3333, 1.0, 0.1198], ["N", 0.1667, 0.1667, 0.1198], ["N", 0.3333, 0.5, 0.1198], ["N", 0.5, 0.8333, 0.1198], ["N", 0.5, 0.3333, 0.1198], ["N", 0.6667, 0.6667, 0.1198], ["N", 0.8333, 1.0, 0.1198], ["N", 0.6667, 0.1667, 0.1198], ["N", 0.8333, 0.5, 0.1198], ["N", 0.0, 0.8333, 0.1198], ["N", 1.0, 0.3333, 0.1198], ["Ga", 0.1667, 0.6667, 0.16], ["Ga", 0.3333, 1.0, 0.16], ["Ga", 0.1667, 0.1667, 0.16], ["Ga", 0.3333, 0.5, 0.16], ["Ga", 0.5, 0.8333, 0.16], ["Ga", 0.5, 0.3333, 0.16], ["Ga", 0.6667, 0.6667, 0.16], ["Ga", 0.8333, 1.0, 0.16], ["Ga", 0.6667, 0.1667, 0.16], ["Ga", 0.8333, 0.5, 0.16], ["Ga", 0.0, 0.8333, 0.16], ["Ga", 1.0, 0.3333, 0.16], ["N", 0.0, 0.5, 0.1732], ["N", 0.1667, 0.8333, 0.1732], ["N", 0.0, 0.0, 0.1732], ["N", 0.1667, 0.3333, 0.1732], ["N", 0.3333, 0.6667, 0.1732], ["N", 0.3333, 0.1667, 0.1732], ["N", 0.5, 0.5, 0.1732], ["N", 0.6667, 0.8333, 0.1732], ["N", 0.5, 0.0, 0.1732], ["N", 0.6667, 0.3333, 0.1732], ["N", 0.8333, 0.6667, 0.1732], ["N", 0.8333, 0.1667, 0.1732], ["Ga", 0.0, 0.5, 0.2134], ["Ga", 0.1667, 0.8333, 0.2134], ["Ga", 0.0, 0.0, 0.2134], ["Ga", 0.1667, 0.3333, 0.2134], ["Ga", 0.3333, 0.6667, 0.2134], ["Ga", 0.3333, 0.1667, 0.2134], ["Ga", 0.5, 0.5, 0.2134], ["Ga", 0.6667, 0.8333, 0.2134], ["Ga", 0.5, 0.0, 0.2134], ["Ga", 0.6667, 0.3333, 0.2134], ["Ga", 0.8333, 0.6667, 0.2134], ["Ga", 0.8333, 0.1667, 0.2134], ["N", 0.1667, 0.6667, 0.2265], ["N", 0.3333, 1.0, 0.2265], ["N", 0.1667, 0.1667, 0.2265], ["N", 0.3333, 0.5, 0.2265], ["N", 0.5, 0.8333, 0.2265], ["N", 0.5, 0.3333, 0.2265], ["N", 0.6667, 0.6667, 0.2265], ["N", 0.8333, 1.0, 0.2265], ["N", 0.6667, 0.1667, 0.2265], ["N", 0.8333, 0.5, 0.2265], ["N", 0.0, 0.8333, 0.2265], ["N", 1.0, 0.3333, 0.2265], ["H", 0.3333, 1.0, 0.2475], ["H", 0.1667, 0.1667, 0.2475], ["H", 0.3333, 0.5, 0.2475], ["H", 0.5, 0.8333, 0.2475], ["H", 0.6667, 0.6667, 0.2475], ["H", 0.6667, 0.1667, 0.2475], ["H", 0.8333, 0.5, 0.2475], ["H", 0.0, 0.8333, 0.2475], ["H", 1.0, 0.3333, 0.2475], ["O", 0.3292, 0.4881, 0.9201], ["O", 0.3109, 0.1142, 0.9643], ["B", 0.4904, 0.7837, 0.8409], ["O", 0.3346, 0.149, 0.6112], ["O", 0.1805, 0.6554, 0.7419], ["O", 0.2643, 0.9412, 0.8191], ["Al", 0.6201, 0.9996, 0.781], ["O", 0.2334, 0.6971, 0.8959], ["O", 0.4458, 0.6942, 0.8189], ["Al", 0.0285, 0.6912, 0.9501], ["O", 0.7576, 0.8067, 0.8719], ["O", 0.9889, 0.0938, 0.6547], ["B", 0.5659, 0.4888, 0.638], ["O", 0.3886, 0.7723, 0.8585], ["O", 0.6488, 0.3434, 0.9612], ["O", 0.6346, 0.6469, 0.8142], ["O", 0.6217, 0.3225, 0.7828], ["B", 0.3533, 0.3661, 0.8012], ["O", 0.176, 0.9317, 0.8866], ["O", 0.1072, 0.4743, 0.6055], ["O", 0.6886, 0.3154, 0.6147], ["B", 0.3286, 0.8955, 0.8006], ["O", 0.3209, 0.9577, 0.9238], ["O", 0.0077, 0.6678, 0.8586], ["B", 0.6647, 0.7977, 0.7476], ["B", 0.849, 0.5933, 0.9118], ["O", 0.0097, 0.0213, 0.6109], ["B", 0.5286, 0.5294, 0.7399], ["O", 0.0041, 0.6443, 0.6488], ["B", 0.2476, 0.2041, 0.7044], ["O", 0.2457, 0.1243, 0.9178], ["O", 0.4084, 0.4995, 0.7944], ["O", 0.7784, 0.1944, 0.8452], ["B", 0.2622, 0.4003, 0.9408], ["O", 0.8016, 0.4684, 0.9241], ["B", 0.9281, 0.9626, 0.6664], ["B", 0.0707, 0.3778, 0.6263], ["O", 0.1316, 0.7965, 0.612], ["B", 0.0425, 0.2074, 0.7285], ["B", 0.7507, 0.1376, 0.8704], ["O", 0.4932, 0.4062, 0.7361], ["O", 0.2804, 0.1316, 0.7231], ["B", 0.0926, 0.2787, 0.8092], ["O", 0.5, 0.4733, 0.6141], ["O", 0.3911, 0.8692, 0.7463], ["O", 0.8012, 0.5931, 0.8336], ["O", 0.9101, 0.3646, 0.7754], ["O", 0.1398, 0.0561, 0.8288], ["B", 0.9403, 0.6926, 0.8383], ["B", 0.2843, 0.1778, 0.9434], ["B", 0.8394, 0.1698, 0.8226], ["B", 0.4835, 0.2519, 0.7787], ["O", 0.0308, 0.3891, 0.6512], ["O", 0.9836, 0.218, 0.8261], ["O", 0.5609, 0.9641, 0.7135], ["O", 0.4115, 0.1413, 0.7615], ["O", 0.6275, 0.8757, 0.8449], ["B", 0.5126, 0.7988, 0.6243], ["B", 0.4001, 0.1448, 0.7335], ["O", 0.3531, 0.2261, 0.851], ["O", 0.2974, 0.6557, 0.963], ["O", 0.0964, 0.266, 0.6178], ["B", 0.6722, 0.781, 0.9419], ["O", 0.5793, 0.2768, 0.915], ["O", 0.8847, 0.6851, 0.964], ["B", 0.3559, 0.7255, 0.8849], ["B", 0.5565, 0.0165, 0.639], ["O", 0.679, 0.6155, 0.6463], ["O", 0.1511, 0.2416, 0.7115], ["O", 0.1857, 0.838, 0.9629], ["O", 0.8792, 0.6992, 0.6162], ["B", 0.8819, 0.9562, 0.7197], ["O", 0.709, 0.8579, 0.9649], ["O", 0.2279, 0.2973, 0.8198], ["O", 0.4689, 0.0292, 0.6171], ["O", 0.7814, 0.034, 0.8777], ["O", 0.022, 0.3112, 0.7392], ["O", 0.52, 0.3849, 0.6572], ["B", 0.8027, 0.4138, 0.7068], ["B", 0.2465, 0.0046, 0.9087], ["B", 0.0288, 0.1234, 0.6278], ["B", 0.4335, 0.8524, 0.7204], ["O", 0.9424, 0.0731, 0.7358], ["O", 0.9957, 0.6836, 0.9145], ["B", 0.4151, 0.255, 0.6635], ["O", 0.762, 0.8239, 0.9203], ["B", 0.6692, 0.5632, 0.8293], ["O", 0.2871, 0.3009, 0.951], ["B", 0.8041, 0.7188, 0.6387], ["O", 0.5228, 0.8871, 0.6464], ["O", 0.4569, 0.7111, 0.8997], ["O", 0.2376, 0.785, 0.7838], ["O", 0.7705, 0.8347, 0.7294], ["O", 0.5577, 0.6547, 0.7455], ["B", 0.2111, 0.652, 0.714], ["O", 0.7669, 0.4015, 0.7316], ["O", 0.0079, 0.8139, 0.8231], ["O", 0.8739, 0.841, 0.6521], ["O", 0.3495, 0.7395, 0.7052], ["O", 0.7688, 0.1054, 0.8003], ["B", 0.4048, 0.1078, 0.627], ["O", 0.6683, 0.1382, 0.6465], ["B", 0.7227, 0.9071, 0.8654], ["O", 0.5745, 0.2767, 0.8663], ["O", 0.3914, 0.2739, 0.795], ["O", 0.5508, 0.4454, 0.8399], ["B", 0.4961, 0.3189, 0.8526], ["O", 0.469, 0.9561, 0.7998], ["B", 0.0065, 0.3356, 0.7661], ["O", 0.1613, 0.4132, 0.956], ["B", 0.7329, 0.2274, 0.6239], ["O", 0.3852, 0.7041, 0.6148], ["Al", 0.1183, 0.7523, 0.8852], ["O", 0.5019, 0.1402, 0.7177], ["O", 0.6427, 0.8708, 0.7663], ["B", 0.4431, 0.6219, 0.9201], ["O", 0.8302, 0.2063, 0.6109], ["O", 0.4436, 0.9606, 0.9637], ["Al", 0.7451, 0.3105, 0.7626], ["B", 0.5006, 0.6175, 0.8091], ["O", 0.6551, 0.1259, 0.7517], ["O", 0.7703, 0.636, 0.8983], ["B", 0.1378, 0.9302, 0.8238], ["O", 0.8363, 0.4242, 0.6821], ["B", 0.0164, 0.7163, 0.6262], ["O", 0.0461, 0.5439, 0.9624], ["B", 0.3247, 0.9333, 0.951], ["O", 0.4153, 0.136, 0.6545], ["O", 0.111, 0.5735, 0.6968], ["B", 0.2431, 0.1847, 0.8341], ["B", 0.6159, 0.2452, 0.89], ["Al", 0.0114, 0.5165, 0.6677], ["O", 0.639, 0.8302, 0.6132], ["B", 0.7654, 0.7581, 0.897], ["B", 0.2675, 0.7663, 0.7578], ["O", 0.9316, 0.957, 0.6943], ["O", 0.3098, 0.2449, 0.6797], ["O", 0.5433, 0.6561, 0.9399], ["O", 0.6931, 0.1799, 0.8905], ["B", 0.5749, 0.0791, 0.7277], ["B", 0.1721, 0.5451, 0.9587], ["O", 0.9877, 0.1515, 0.977], ["O", 0.1045, 0.329, 0.7839], ["B", 0.6747, 0.3613, 0.9342]]}, "definitions": "The barrier for holes is the channel's valence edge less the insulator's, and that for electrons is the insulator's conduction edge less the channel's. By our own rule, the glass's valence edge passes over one filled level for every 20 anions, which in oxides usually puts it 0.2 to 0.7 eV under the highest, and with nitrogen can put it further. Its conduction edge passes over up to as many empty levels that are spread over fewer than ten atoms.", "run_times": ["r²SCAN and HSE06 on the channel's crystal (4 atoms): 11 s on 16 vCPUs (Intel Xeon).", "melt, quench and vibrations of the glass with PET-MAD, 6 runs (130 atoms): 1,109 to 1,446 s each on 4 vCPUs (Intel Xeon).", "r²SCAN relaxation of the glass in the DFT code, 6 runs (130 atoms): 233 to 2,054 s each on 16 vCPUs (AMD EPYC, Intel Xeon).", "levels of the glass in the DFT code, once with HSE06 and twice with dielectric-dependent PBE0, 6 runs (130 atoms): 219 to 491 s each on 16 vCPUs (AMD EPYC, Intel Xeon).", "melt and quench of the insulator on the channel with PET-MAD, 10 runs (312 atoms): 890 to 2,368 s each on 16 vCPUs (AMD EPYC, Intel Xeon).", "r²SCAN relaxation of the stack in the DFT code, 10 runs (402 atoms): 534 to 1,299 s each on 16 vCPUs (AMD EPYC, Intel Xeon)."]}